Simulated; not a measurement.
{"formula": "Ge3TeSe2", "space_group": "P3m1", "property": "point defect", "of": {"defect": "F on Te's site"}, "method": {"name": "DD-RSH-CAM supercell at one k-point, with the atoms held where r²SCAN+rVV10 left them after a search in PBEsol, and corrected for its size", "program": "VASP 6.6.1, with our DFT code for the band gap and the permittivities, and pydefect 0.10.1 for the correction", "known_error": "Seventeen donors' levels were 0.19 eV from measured ones on average, but the six deeper than 0.1 eV were 0.4 off and the worst 1.7."}, "notes": ["Charges from +1 to −1 were calculated, in a supercell of 54 atoms whose images lie 12.0 Å apart. There, at one mean-value k-point, away from Γ, VASP relaxed twelve defect structures with PBEsol, and then, with r²SCAN+rVV10, the best at each charge that the defect held. A relaxation stops, often at its first step in the second functional, once it is predicted to gain under 4 meV more in the first or 8 meV in the second, and that gain is counted. One that runs out of steps may have up to 50 meV left. The size correction (after Kumagai and Oba) uses a static permittivity of 35 to 99 by axis.", "Only the nearest neighbours are listed, so longer bonds may be left out.", "The remaining notes are on the crystal's structure and ground state.", "Without spin–orbit coupling, a narrow gap in r²SCAN+rVV10 of a compound of Sb, Te, Hg or Tl can be too wide as well as too narrow.", "With spin–orbit coupling a gap in r²SCAN+rVV10 is usually too narrow, so it needn't be nearer the real one than the gap without."], "caution": "Some of these results are doubtful; see the notes after them.", "structure": {"cell": {"a": 4.007, "c": 10.456}, "sites": [["Ge", "1a", 0, 0, 0], ["Ge", "1b", "1/3", "2/3", 0.323], ["Ge", "1c", "2/3", "1/3", 0.6801], ["Te", "1a", 0, 0, 0.4702], ["Se", "1b", "1/3", "2/3", 0.8038], ["Se", "1c", "2/3", "1/3", 0.1246]], "relaxed_in": "r²SCAN+rVV10", "starting_structure": "a calculated one from the Open Quantum Materials Database"}, "values": {"host_band_gap_eV": 0.55, "stable_charges": [1, -1], "transition_levels": [{"charges": "+1/-1", "above_valence_band_eV": 0.44, "below_conduction_band_eV": 0.11}]}, "ground_state": {"method": "r²SCAN+rVV10", "program": "our DFT code", "energy_above_hull_meV_per_atom": 55, "magnetic_order": "none"}, "notes_on_the_results": {"notes": ["VASP then ran DD-RSH-CAM on three of the defect's structures and on the perfect cell, with the atoms held. Those are the states that were stable in r²SCAN or might become so, and the hybrid hasn't tested any other charge. The valence-band top is the perfect cell's highest level, moved by r²SCAN's step from its k-point to the true top, and the gap of 0.6 eV is DD-RSH-CAM's by our DFT code. These values leave out spin–orbit coupling, which narrows the ground state's gap by 0.12 eV. DD-RSH-CAM's share of exact exchange falls from 100% at short range to 3% at long range, which is the inverse of the crystal's electronic permittivity, and is half way between at 0.4 Å.", "As the Fermi level rises through the gap, the defect's charge goes from +1 to −1. (+1/−1) lies 0.44 eV above the valence-band top and 0.11 eV below the conduction-band bottom. It takes more than one electron at once (negative U), and there the charge 0 lies 0.11 eV higher by a hydrogen-like estimate.", "Counting from the valence-band top, the study from r²SCAN+rVV10's energies, in HSE06's gap of 0.7 eV, has (+1/−1) at 0.38 eV. That puts (+1/−1) 0.32 eV below HSE06's conduction-band bottom.", "At a charge of +1, it has 2 Ge at 2.05 to 2.12 Å, where Te had 6 Ge at 2.78 to 3.19 Å (of which 4 Ge are now 3.14 to 3.98 Å away), and lies 0.9 Å off the site. At a charge of −1, it has 4 Ge at 1.95 to 3.23 Å, where Te had 6 Ge at 2.78 to 3.19 Å (of which 2 Ge are now 3.67 to 4.06 Å away), and lies 1.2 Å off the site, and one Ge atom has moved 1.4 Å towards the defect's site.", "In r²SCAN another spin lay about as low at a charge of −1. The hybrid wasn't run with that spin, so such a charge may be more stable than it seems here.", "The level (+1/−1) lies so near the conduction-band bottom that the charge −1 may not be stable."]}, "run_times": {"this_property": ["Our DFT code, r²SCAN DFPT permittivity and Born charges with their ground state (6 atoms, 243 k-points, 1,125-point k-mesh for the density and further k-points of its own for the field's response): 4.5 min on 4 vCPUs (AMD EPYC).", "Our DFT code, RPA@r²SCAN dielectric matrix at one q-point with its ground state (6 atoms, 4 k-points, 1,305 empty bands, 150 eV screening cutoff): 11 s on 16 vCPUs (AMD EPYC).", "Our DFT code, DD-RSH-CAM single point (6 atoms, 144 k-points): 50 s on 16 vCPUs (AMD EPYC).", "Our DFT code, DD-RSH-CAM's screened stand-in single point with band energies, 2 runs (6 atoms, 144 k-points): 65 s (bands at 1 k-point) and 1.9 min (bands at 5 k-points) on 16 vCPUs (AMD EPYC).", "Our DFT code, r²SCAN single point, 2 runs (6 atoms): 5 s (72 k-points) and 8 s (243 k-points) on 4 vCPUs.", "Our DFT code, r²SCAN single point with band energies (6 atoms, 192 k-points, bands at 124 k-points): 11 s on 16 vCPUs (Intel Xeon).", "Our DFT code, r²SCAN single point with band energies, 2 runs (6 atoms, 192 k-points): 6 s (bands at 15 k-points) and 14 s (bands at 39 k-points) on 4 vCPUs.", "Our DFT code, HSE06 single point with band energies, 2 runs (6 atoms, 144 k-points): 58 s (bands at 1 k-point) and 1.9 min (bands at 5 k-points) on 16 vCPUs.", "Our DFT code, r²SCAN single point with band energies (6 atoms, 144 k-points, bands at 4 k-points): 9 s on 4 vCPUs (Intel Xeon Platinum 8488C).", "Our DFT code, r²SCAN DFPT Γ-point phonons, permittivity and Born charges with their ground state (6 atoms, 243 k-points, 1,125-point k-mesh for the density and further k-points of its own for the field's response): 12 min on 4 vCPUs (Intel Xeon Platinum 8488C).", "pydefect, finite-size charge corrections, 14 runs: 2 to 3 s each on 4 vCPUs, summing to 36 s.", "Its runs, timed or not, include those on the perfect crystal, and the semilocal search for the defect's structures."]}}